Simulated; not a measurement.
{"formula": "KAg3F4", "space_group": "Pm-3n", "property": "effective masses", "method": {"name": "r²SCAN without spin–orbit coupling or phonons, as the bare bands' conductivity masses, averaged over each edge's carriers at 300 K", "program": "The DFT code and BoltzTraP2 26.3.1"}, "notes": ["The distance to the next band is the least at one k-point, among the states within 0.1 eV of the edge.", "Spin–orbit coupling splits a degenerate valence top, and in our tests on nine cubic crystals made the holes' density-of-states mass 1.8 times lighter.", "The remaining notes are on the crystal's structure and ground state.", "r²SCAN puts Cu's and Ag's filled d levels too high, so such a compound's gap is typically 1 to 2 eV too narrow, and can close."], "caution": "Some of these results are doubtful; see the notes after them.", "structure": {"cell": {"a": 6.486}, "sites": [["K", "2a", 0, 0, 0], ["Ag", "6c", 0.25, 0, 0.5], ["F", "8e", 0.25, 0.25, 0.25]], "relaxed_in": "r²SCAN", "starting_structure": "a calculated one from the Alexandria database"}, "values": {"electron_mass_mₑ": 0.54, "electron_density_of_states_mass_mₑ": 0.53, "effective_density_of_conduction_states_at_300_K_per_cm3": 9.8e+18, "conduction_bottom_at": "Γ", "distance_to_the_next_conduction_band_eV": 3.01, "hole_mass_mₑ": 4.9, "hole_density_of_states_mass_mₑ": 22, "effective_density_of_valence_states_at_300_K_per_cm3": 2.5e+21, "valence_top_at": "X", "distance_to_the_next_valence_band_eV": 0.0}, "ground_state": {"method": "r²SCAN", "program": "dft", "energy_above_hull_meV_per_atom": 66, "magnetic_order": "none"}, "notes_on_the_results": {"notes": ["Two bands meet at the valence top, to within 5 meV.", "The gap of these bands, 0.57 eV, is well under HSE06's with spin–orbit coupling, 1.92, so their edges may be other states than the real ones, or have other shapes."], "on_the_method": {"known_error": "We have no test on bands as narrow as its holes', whose masses depend strongly on the functional, and whose real carriers often hop as small polarons."}}, "run_times": {"this_property": ["r²SCAN single point with band energies, 4 runs (16 atoms, 5×5×5 k-mesh): from 12 s (bands at 1 k-point) to 20 s (bands at 19 k-points) on 4 vCPUs (Intel Xeon), summing to 65 s.", "r²SCAN single point with band energies, 4 runs (16 atoms, 5×5×5 k-mesh): from 10 s to 17 s (both of those: bands at 320 k-points) on 16 vCPUs, summing to 53 s.", "BoltzTraP2, band interpolation and Boltzmann transport (16 atoms, 6 bands, 351 irreducible k-points): 9 s on 4 vCPUs (AMD EPYC).", "Together these used 19 vCPU-minutes."]}}